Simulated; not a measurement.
{"formula": "Sc3Cu4", "space_group": "I4/mmm", "property": "a calculation that gave no result", "of": {"calculation": "magnetocrystalline anisotropy", "settings": {"functional": "r2SCAN", "self-consistent": false}}, "method": {"name": "magnetocrystalline anisotropy, for the crystal as relaxed in r²SCAN", "program": "dft"}, "notes": ["The remaining notes are on the crystal's structure and ground state.", "r²SCAN can give a metal moments that are too large, or that the real one lacks, and can choose the wrong order."], "caution": "The crystal's structure or ground state is in some doubt; see the notes after the results.", "structure": {"cell": {"a": 3.293, "c": 20.99}, "sites": [["Sc", "2a", 0, 0, 0], ["Sc", "4e", 0, 0, 0.302], ["Cu", "4e", 0, 0, 0.1283], ["Cu", "4e", 0, 0, 0.4313]], "relaxed_in": "r²SCAN", "starting_structure": "a calculated one from the Alexandria database"}, "ground_state": {"method": "r²SCAN", "program": "dft", "energy_above_hull_meV_per_atom": 73, "magnetic_order": "antiferromagnetic", "kind_of_order_is_decided_in_this_method": false}, "notes_on_the_results": {"notes": ["The anisotropy is not settled, since the spins' response to spin–orbit coupling could not be solved.", "The remaining notes are on the crystal's structure and ground state.", "The magnetic order is undecided, since the lowest states are too close to rank with confidence."]}, "run_times": {"this_calculation": ["r²SCAN single point with force-theorem magnetic anisotropy, stopped by an error (14 atoms, 162 k-points, spin-polarised): 33 s on 16 vCPUs (AMD EPYC)."]}}